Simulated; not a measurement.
{"formula": "La8CoNi2Ir", "space_group": "P2/m", "property": "plasma frequency and Fermi velocity", "method": {"name": "r²SCAN", "program": "The DFT code and BoltzTraP2 26.3.1", "known_error": "In our tests on 28 metals, its plasma frequencies missed the measured ones by 13% in the median and were mostly too high, most of all in the magnets Fe and FeSn, at 1.7 and 2.6 times the measured."}, "notes": ["BoltzTraP2 interpolated the bands from 444 irreducible k-points. The sums over the Fermi surface are at 300 K, without spin–orbit coupling. The plasma frequency is Drude's, unscreened. All electrons are taken to have one mean free path λ, which isn't calculated. Correlations that make electrons heavier are left out.", "The remaining notes are on the crystal's structure and ground state.", "r²SCAN puts the magnetic metals Cr, Fe and Co too low in energy beside many of their compounds, so one that has been made can seem unstable, most of all where that element is among its competing phases."], "structure": {"cell": {"a": 6.419, "b": 8.492, "c": 6.816, "beta": 92.28}, "sites": [["La", "2m", 0.3749, 0, 0.2613], ["La", "2n", 0.3821, 0.5, 0.2603], ["La", "4o", 0.1309, 0.2399, 0.7747], ["Co", "1a", 0, 0, 0], ["Ni", "2l", 0.5, 0.25, 0.5], ["Ir", "1b", 0, 0.5, 0]], "relaxed_in": "r²SCAN", "starting_structure": "a calculated one from the Alexandria database"}, "values": {"plasma_frequency_eV": 2.32, "rms_fermi_velocity_1e5_m_per_s": 3.0, "resistivity_times_mean_free_path_1e-16_ohm_m2": 29.7, "lowest_plasma_frequency_eV": 1.95, "highest_plasma_frequency_eV": 2.76, "resistivity_times_mean_free_path_along_best_axis_1e-16_ohm_m2": 22.0, "resistivity_times_mean_free_path_along_worst_axis_1e-16_ohm_m2": 39.8}, "ground_state": {"method": "r²SCAN", "program": "dft", "energy_above_hull_meV_per_atom": 66, "magnetic_order": "none"}, "notes_on_the_results": {"notes": ["The plasma frequency is 2.76 eV at 11° from the normal to the bc plane, 2.17 along b and 1.95 at 11° from c, with a root mean square of 2.32. On their own k-mesh, these sums have 0.71 states per eV and atom at the Fermi level.", "The resistivity times λ is 22.0 × 10⁻¹⁶ Ω m² at 16° from the normal to the bc plane, 33.0 along b and 39.8 at 16° from c, with a harmonic mean of 29.7."]}, "run_times": {"this_property": ["r²SCAN single point with band energies, 5 runs (12 atoms, 120 k-points): from 12 s (bands at 65 k-points) to 50 s (bands at 320 k-points) on 16 vCPUs (AMD EPYC), summing to 2.5 min.", "BoltzTraP2, band interpolation and Boltzmann transport, 3 runs (12 atoms, 9 bands): from 3 s (65 irreducible k-points) to 4 s (444 irreducible k-points) on 4 vCPUs (AMD EPYC), summing to 10 s.", "Together these used 40 vCPU-minutes."]}}